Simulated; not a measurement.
{"material": "amorphous Lu₀.₉Ti₀.₁O₁.₅₅ on GaN", "family": "amorphous insulators on GaN and silicon carbide", "design": {"channel": "GaN", "host": "Lu", "guest": "Ti", "share": 0.1, "nitrogen": 0}, "what": "one periodic stack of amorphous Lu₀.₉Ti₀.₁O₁.₅₅ and GaN(0001), with two interfaces", "formula": "Ga120Lu36Ti4H18N120O71", "method": "Quenched from the melt with the learned potential PET-MAD, and partly relaxed in r²SCAN with the channel's inner planes held. The barriers use this stack's line-up, HSE06 edges for the channel, and dielectric-dependent PBE0 edges for the vibrating glass. The channel is two mirrored halves, whose backs are capped with hydrogen and face each other across a gap.", "check_against_measurements": {"summary": "Barriers for holes were compared with 18 photoemission values from three groups, mostly of simple oxides on GaN. A change of insulator within one group's values was 0.63 eV off, against 1.03 eV for predicting no change, but among the metal oxides alone it was hardly better than predicting no change. Barriers for electrons failed the same check (1.6 eV off, no better than no change), and oxynitrides, the interface's own dipole and the other properties are unchecked.", "properties": {"barrier for holes": {"bar": "missed, with an error in a change of 0.63 eV, where 0.5 was allowed and predicting no change gives 1.03", "least_change_taken_as_resolved": "0.65 eV"}}, "failed": {"barrier for electrons": "an error in a change of 1.63 eV, against a bar of 0.50 and 1.60 for predicting no change"}}, "known_limit": "Against 12 measured cases on GaN and SiC, ten of this method's conduction edges were within about 0.8 eV, as often high as low. MgO's was about 3 eV too low, and that of an oxide of Al and Ti 1.5 eV too high. So a change in the barrier for electrons between insulators was no better than predicting none.", "caveats": ["By our own rule, a cell is partly crystallised if its cations' strongest Bragg peak is over half a perfect crystal's. Glassy ones have 0.15 to 0.4 of it, and some lie between.", "The hybrid's gaps of these glasses can miss those of real films by about 2 eV either way. Silica's is 9.9 eV against a measured 8.9 (Afanas'ev and Stesmans, 2000), and MgO's barriers on GaN are 2.3 eV for holes and 0.1 for electrons, against a measured 1.2 and 2.8 (Supardan and colleagues, 2019)."], "quench_ps": 13.8, "partly_crystallised": false, "strongest_bragg_peak_of_the_cations": 0.415, "barriers_ev": {"electrons": 1.044, "holes": 1.466}, "r2scan_gap_at_one_k_point_ev": 2.338, "largest_force_left_ev_angstrom": 0.231, "structure_from_learned_potential": {"lattice_angstrom": [[9.567, 5.524, 0.0], [-9.567, 5.524, 0.0], [0.0, 0.0, 44.868]], "sites_fractional": [["Ga", 0.0002, 0.5036, 0.6255], ["Ga", 0.1663, 0.8364, 0.6276], ["Ga", 0.9986, 0.0023, 0.6258], ["Ga", 0.1727, 0.342, 0.6277], ["Ga", 0.3373, 0.6674, 0.6238], ["Ga", 0.3377, 0.1715, 0.628], ["Ga", 0.5017, 0.4999, 0.6248], ["Ga", 0.6656, 0.8355, 0.6155], ["Ga", 0.5022, 0.0033, 0.6241], ["Ga", 0.6699, 0.3314, 0.6262], ["Ga", 0.8326, 0.6693, 0.6253], ["Ga", 0.836, 0.1721, 0.6256], ["N", 0.1697, 0.672, 0.612], ["N", 0.332, 0.0021, 0.6123], ["N", 0.1685, 0.1709, 0.6131], ["N", 0.337, 0.5017, 0.6102], ["N", 0.4999, 0.8363, 0.6088], ["N", 0.5027, 0.3331, 0.6114], ["N", 0.6666, 0.6682, 0.61], ["N", 0.8342, 0.0035, 0.6105], ["N", 0.669, 0.1671, 0.6101], ["N", 0.832, 0.5021, 0.6112], ["N", 0.0019, 0.8361, 0.6116], ["N", 0.0043, 0.3377, 0.6114], ["Ga", 0.1665, 0.6677, 0.568], ["Ga", 0.3322, 0.0004, 0.5682], ["Ga", 0.168, 0.1682, 0.5687], ["Ga", 0.3333, 0.4994, 0.5673], ["Ga", 0.4979, 0.8337, 0.5656], ["Ga", 0.5002, 0.3322, 0.5679], ["Ga", 0.6666, 0.6644, 0.5662], ["Ga", 0.836, 0.0031, 0.5663], ["Ga", 0.6673, 0.1672, 0.5672], ["Ga", 0.8329, 0.4995, 0.5678], ["Ga", 0.0009, 0.8337, 0.5679], ["Ga", 0.0014, 0.3344, 0.568], ["N", 0.0, 0.5, 0.5532], ["N", 0.1667, 0.8333, 0.5532], ["N", 0.0, 0.0, 0.5532], ["N", 0.1667, 0.3333, 0.5532], ["N", 0.3333, 0.6667, 0.5532], ["N", 0.3333, 0.1667, 0.5532], ["N", 0.5, 0.5, 0.5532], ["N", 0.6667, 0.8333, 0.5532], ["N", 0.5, 0.0, 0.5532], ["N", 0.6667, 0.3333, 0.5532], ["N", 0.8333, 0.6667, 0.5532], ["N", 0.8333, 0.1667, 0.5532], ["Ga", 0.0, 0.5, 0.5096], ["Ga", 0.1667, 0.8333, 0.5096], ["Ga", 0.0, 0.0, 0.5096], ["Ga", 0.1667, 0.3333, 0.5096], ["Ga", 0.3333, 0.6667, 0.5096], ["Ga", 0.3333, 0.1667, 0.5096], ["Ga", 0.5, 0.5, 0.5096], ["Ga", 0.6667, 0.8333, 0.5096], ["Ga", 0.5, 0.0, 0.5096], ["Ga", 0.6667, 0.3333, 0.5096], ["Ga", 0.8333, 0.6667, 0.5096], ["Ga", 0.8333, 0.1667, 0.5096], ["N", 0.1667, 0.6667, 0.4953], ["N", 0.3333, 1.0, 0.4953], ["N", 0.1667, 0.1667, 0.4953], ["N", 0.3333, 0.5, 0.4953], ["N", 0.5, 0.8333, 0.4953], ["N", 0.5, 0.3333, 0.4953], ["N", 0.6667, 0.6667, 0.4953], ["N", 0.8333, 1.0, 0.4953], ["N", 0.6667, 0.1667, 0.4953], ["N", 0.8333, 0.5, 0.4953], ["N", 0.0, 0.8333, 0.4953], ["N", 1.0, 0.3333, 0.4953], ["Ga", 0.1667, 0.6667, 0.4517], ["Ga", 0.3333, 1.0, 0.4517], ["Ga", 0.1667, 0.1667, 0.4517], ["Ga", 0.3333, 0.5, 0.4517], ["Ga", 0.5, 0.8333, 0.4517], ["Ga", 0.5, 0.3333, 0.4517], ["Ga", 0.6667, 0.6667, 0.4517], ["Ga", 0.8333, 1.0, 0.4517], ["Ga", 0.6667, 0.1667, 0.4517], ["Ga", 0.8333, 0.5, 0.4517], ["Ga", 0.0, 0.8333, 0.4517], ["Ga", 1.0, 0.3333, 0.4517], ["N", 0.0, 0.5, 0.4374], ["N", 0.1667, 0.8333, 0.4374], ["N", 0.0, 0.0, 0.4374], ["N", 0.1667, 0.3333, 0.4374], ["N", 0.3333, 0.6667, 0.4374], ["N", 0.3333, 0.1667, 0.4374], ["N", 0.5, 0.5, 0.4374], ["N", 0.6667, 0.8333, 0.4374], ["N", 0.5, 0.0, 0.4374], ["N", 0.6667, 0.3333, 0.4374], ["N", 0.8333, 0.6667, 0.4374], ["N", 0.8333, 0.1667, 0.4374], ["Ga", 0.0, 0.5, 0.3938], ["Ga", 0.1667, 0.8333, 0.3938], ["Ga", 0.0, 0.0, 0.3938], ["Ga", 0.1667, 0.3333, 0.3938], ["Ga", 0.3333, 0.6667, 0.3938], ["Ga", 0.3333, 0.1667, 0.3938], ["Ga", 0.5, 0.5, 0.3938], ["Ga", 0.6667, 0.8333, 0.3938], ["Ga", 0.5, 0.0, 0.3938], ["Ga", 0.6667, 0.3333, 0.3938], ["Ga", 0.8333, 0.6667, 0.3938], ["Ga", 0.8333, 0.1667, 0.3938], ["N", 0.1667, 0.6667, 0.3795], ["N", 0.3333, 1.0, 0.3795], ["N", 0.1667, 0.1667, 0.3795], ["N", 0.3333, 0.5, 0.3795], ["N", 0.5, 0.8333, 0.3795], ["N", 0.5, 0.3333, 0.3795], ["N", 0.6667, 0.6667, 0.3795], ["N", 0.8333, 1.0, 0.3795], ["N", 0.6667, 0.1667, 0.3795], ["N", 0.8333, 0.5, 0.3795], ["N", 0.0, 0.8333, 0.3795], ["N", 1.0, 0.3333, 0.3795], ["H", 0.3333, 1.0, 0.3568], ["H", 0.1667, 0.1667, 0.3568], ["H", 0.3333, 0.5, 0.3568], ["H", 0.5, 0.8333, 0.3568], ["H", 0.6667, 0.6667, 0.3568], ["H", 0.6667, 0.1667, 0.3568], ["H", 0.8333, 0.5, 0.3568], ["H", 0.0, 0.8333, 0.3568], ["H", 1.0, 0.3333, 0.3568], ["Ga", 0.0021, 0.5018, 0.999], ["Ga", 0.16, 0.8266, 1.0], ["Ga", 0.9984, 0.0024, 0.0021], ["Ga", 0.1649, 0.3339, 0.0016], ["Ga", 0.3316, 0.668, 0.0004], ["Ga", 0.3293, 0.1661, 0.0003], ["Ga", 0.4966, 0.5, 0.9998], ["Ga", 0.6721, 0.8332, 0.9986], ["Ga", 0.4953, 0.0002, 0.9995], ["Ga", 0.6623, 0.3308, 0.0007], ["Ga", 0.8278, 0.6593, 0.9995], ["Ga", 0.8291, 0.1666, 0.001], ["N", 0.1653, 0.6656, 0.015], ["N", 0.3269, 0.9968, 0.0141], ["N", 0.1649, 0.1677, 0.0151], ["N", 0.3302, 0.5003, 0.0147], ["N", 0.5027, 0.8344, 0.0131], ["N", 0.4964, 0.3326, 0.0147], ["N", 0.6644, 0.6645, 0.0141], ["N", 0.8314, 0.0011, 0.0151], ["N", 0.6625, 0.1643, 0.0143], ["N", 0.833, 0.4967, 0.0142], ["N", 0.9948, 0.8317, 0.0136], ["N", 0.9976, 0.3341, 0.0143], ["Ga", 0.1665, 0.6663, 0.058], ["Ga", 0.3326, 0.9994, 0.0576], ["Ga", 0.167, 0.167, 0.0584], ["Ga", 0.3334, 0.5003, 0.058], ["Ga", 0.501, 0.8337, 0.0571], ["Ga", 0.4996, 0.3335, 0.0579], ["Ga", 0.6665, 0.6666, 0.0575], ["Ga", 0.8325, 0.9998, 0.0582], ["Ga", 0.6659, 0.1662, 0.0579], ["Ga", 0.8337, 0.4997, 0.0576], ["Ga", 0.9993, 0.8327, 0.0576], ["Ga", 0.9997, 0.334, 0.0578], ["N", 0.0, 0.5, 0.0722], ["N", 0.1667, 0.8333, 0.0722], ["N", 0.0, 0.0, 0.0722], ["N", 0.1667, 0.3333, 0.0722], ["N", 0.3333, 0.6667, 0.0722], ["N", 0.3333, 0.1667, 0.0722], ["N", 0.5, 0.5, 0.0722], ["N", 0.6667, 0.8333, 0.0722], ["N", 0.5, 0.0, 0.0722], ["N", 0.6667, 0.3333, 0.0722], ["N", 0.8333, 0.6667, 0.0722], ["N", 0.8333, 0.1667, 0.0722], ["Ga", 0.0, 0.5, 0.1158], ["Ga", 0.1667, 0.8333, 0.1158], ["Ga", 0.0, 0.0, 0.1158], ["Ga", 0.1667, 0.3333, 0.1158], ["Ga", 0.3333, 0.6667, 0.1158], ["Ga", 0.3333, 0.1667, 0.1158], ["Ga", 0.5, 0.5, 0.1158], ["Ga", 0.6667, 0.8333, 0.1158], ["Ga", 0.5, 0.0, 0.1158], ["Ga", 0.6667, 0.3333, 0.1158], ["Ga", 0.8333, 0.6667, 0.1158], ["Ga", 0.8333, 0.1667, 0.1158], ["N", 0.1667, 0.6667, 0.13], ["N", 0.3333, 1.0, 0.13], ["N", 0.1667, 0.1667, 0.13], ["N", 0.3333, 0.5, 0.13], ["N", 0.5, 0.8333, 0.13], ["N", 0.5, 0.3333, 0.13], ["N", 0.6667, 0.6667, 0.13], ["N", 0.8333, 1.0, 0.13], ["N", 0.6667, 0.1667, 0.13], ["N", 0.8333, 0.5, 0.13], ["N", 0.0, 0.8333, 0.13], ["N", 1.0, 0.3333, 0.13], ["Ga", 0.1667, 0.6667, 0.1737], ["Ga", 0.3333, 1.0, 0.1737], ["Ga", 0.1667, 0.1667, 0.1737], ["Ga", 0.3333, 0.5, 0.1737], ["Ga", 0.5, 0.8333, 0.1737], ["Ga", 0.5, 0.3333, 0.1737], ["Ga", 0.6667, 0.6667, 0.1737], ["Ga", 0.8333, 1.0, 0.1737], ["Ga", 0.6667, 0.1667, 0.1737], ["Ga", 0.8333, 0.5, 0.1737], ["Ga", 0.0, 0.8333, 0.1737], ["Ga", 1.0, 0.3333, 0.1737], ["N", 0.0, 0.5, 0.1879], ["N", 0.1667, 0.8333, 0.1879], ["N", 0.0, 0.0, 0.1879], ["N", 0.1667, 0.3333, 0.1879], ["N", 0.3333, 0.6667, 0.1879], ["N", 0.3333, 0.1667, 0.1879], ["N", 0.5, 0.5, 0.1879], ["N", 0.6667, 0.8333, 0.1879], ["N", 0.5, 0.0, 0.1879], ["N", 0.6667, 0.3333, 0.1879], ["N", 0.8333, 0.6667, 0.1879], ["N", 0.8333, 0.1667, 0.1879], ["Ga", 0.0, 0.5, 0.2315], ["Ga", 0.1667, 0.8333, 0.2315], ["Ga", 0.0, 0.0, 0.2315], ["Ga", 0.1667, 0.3333, 0.2315], ["Ga", 0.3333, 0.6667, 0.2315], ["Ga", 0.3333, 0.1667, 0.2315], ["Ga", 0.5, 0.5, 0.2315], ["Ga", 0.6667, 0.8333, 0.2315], ["Ga", 0.5, 0.0, 0.2315], ["Ga", 0.6667, 0.3333, 0.2315], ["Ga", 0.8333, 0.6667, 0.2315], ["Ga", 0.8333, 0.1667, 0.2315], ["N", 0.1667, 0.6667, 0.2458], ["N", 0.3333, 1.0, 0.2458], ["N", 0.1667, 0.1667, 0.2458], ["N", 0.3333, 0.5, 0.2458], ["N", 0.5, 0.8333, 0.2458], ["N", 0.5, 0.3333, 0.2458], ["N", 0.6667, 0.6667, 0.2458], ["N", 0.8333, 1.0, 0.2458], ["N", 0.6667, 0.1667, 0.2458], ["N", 0.8333, 0.5, 0.2458], ["N", 0.0, 0.8333, 0.2458], ["N", 1.0, 0.3333, 0.2458], ["H", 0.3333, 1.0, 0.2685], ["H", 0.1667, 0.1667, 0.2685], ["H", 0.3333, 0.5, 0.2685], ["H", 0.5, 0.8333, 0.2685], ["H", 0.6667, 0.6667, 0.2685], ["H", 0.6667, 0.1667, 0.2685], ["H", 0.8333, 0.5, 0.2685], ["H", 0.0, 0.8333, 0.2685], ["H", 1.0, 0.3333, 0.2685], ["O", 0.9987, 0.1717, 0.9014], ["O", 0.3867, 0.3373, 0.7917], ["Ti", 0.1371, 0.6625, 0.9279], ["O", 0.0193, 0.5336, 0.7255], ["Lu", 0.5464, 0.5541, 0.8799], ["O", 0.4647, 0.1059, 0.7958], ["Lu", 0.8796, 0.1232, 0.7495], ["Lu", 0.3478, 0.5168, 0.809], ["Ti", 0.5232, 0.31, 0.8106], ["O", 0.8217, 0.6861, 0.6656], ["O", 0.1935, 0.3846, 0.668], ["Lu", 0.8014, 0.8344, 0.694], ["O", 0.8431, 0.1806, 0.666], ["O", 0.6077, 0.6898, 0.7178], ["O", 0.1481, 0.321, 0.9591], ["Lu", 0.8064, 0.3974, 0.7493], ["Lu", 0.679, 0.8017, 0.8124], ["O", 0.6309, 0.2373, 0.8403], ["O", 0.4171, 0.4067, 0.7269], ["Lu", 0.2282, 0.2756, 0.7524], ["O", 0.3628, 0.3809, 0.9012], ["Lu", 0.0409, 0.1386, 0.824], ["O", 0.5799, 0.2393, 0.7286], ["O", 0.1529, 0.5182, 0.9064], ["O", 0.878, 0.1806, 0.8428], ["O", 0.1512, 0.0712, 0.8502], ["Lu", 0.8911, 0.8277, 0.9349], ["O", 0.976, 0.992, 0.6665], ["O", 0.0669, 0.2244, 0.7218], ["O", 0.2611, 0.6696, 0.8072], ["Lu", 0.7541, 0.4358, 0.8632], ["O", 0.3054, 0.8085, 0.9108], ["O", 0.48, 0.9557, 0.7244], ["O", 0.9517, 0.4823, 0.8449], ["Lu", 0.9851, 0.849, 0.8639], ["O", 0.6776, 0.4349, 0.7885], ["O", 0.0557, 0.811, 0.8152], ["O", 0.973, 0.845, 0.719], ["O", 0.4041, 0.1501, 0.9023], ["Lu", 0.5601, 0.8242, 0.7431], ["O", 0.9943, 0.5137, 0.666], ["O", 0.4734, 0.6728, 0.9048], ["O", 0.0149, 0.5177, 0.9576], ["O", 0.7427, 0.9721, 0.7172], ["O", 0.6955, 0.9609, 0.7801], ["Lu", 0.7888, 0.9989, 0.8745], ["Lu", 0.2959, 0.9798, 0.9358], ["O", 0.341, 0.1747, 0.6699], ["Lu", 0.2151, 0.1601, 0.8914], ["O", 0.1832, 0.4371, 0.7732], ["Lu", 0.3819, 0.5375, 0.693], ["Lu", 0.1509, 0.0275, 0.6913], ["O", 0.8226, 0.6437, 0.9588], ["O", 0.3225, 0.1615, 0.9594], ["O", 0.9923, 0.6533, 0.9071], ["Lu", 0.6066, 0.55, 0.752], ["Lu", 0.1837, 0.6304, 0.7569], ["O", 0.5257, 0.6596, 0.7791], ["Lu", 0.6907, 0.1134, 0.8124], ["Lu", 0.9432, 0.6356, 0.6946], ["O", 0.8246, 0.7339, 0.7805], ["Lu", 0.0058, 0.3476, 0.6916], ["O", 0.1424, 0.8036, 0.9588], ["Lu", 0.0529, 0.9059, 0.7628], ["Lu", 0.0234, 0.4246, 0.808], ["O", 0.6958, 0.8402, 0.9576], ["Lu", 0.4912, 0.3328, 0.9354], ["Lu", 0.0018, 0.3647, 0.8767], ["O", 0.9934, 0.0228, 0.9601], ["O", 0.4677, 0.484, 0.9595], ["Ti", 0.9906, 0.1741, 0.9435], ["O", 0.9676, 0.5619, 0.7828], ["O", 0.2237, 0.8534, 0.764], ["O", 0.5022, 0.9842, 0.6643], ["O", 0.8524, 0.2623, 0.7832], ["O", 0.8749, 0.9315, 0.8372], ["O", 0.3308, 0.6706, 0.9593], ["Lu", 0.2734, 0.8671, 0.8123], ["O", 0.6641, 0.4752, 0.9031], ["O", 0.748, 0.5229, 0.7219], ["Lu", 0.4115, 0.0693, 0.75], ["O", 0.3401, 0.6764, 0.7243], ["O", 0.4757, 0.9909, 0.9587], ["O", 0.3743, 0.9306, 0.8535], ["O", 0.8062, 0.3247, 0.8957], ["Lu", 0.5355, 0.3485, 0.6927], ["Lu", 0.3423, 0.8236, 0.6892], ["O", 0.3769, 0.6879, 0.6636], ["O", 0.6531, 0.3297, 0.96], ["O", 0.5973, 0.9654, 0.8965], ["O", 0.8334, 0.255, 0.7234], ["O", 0.2316, 0.0822, 0.7371], ["O", 0.0971, 0.9513, 0.9074], ["O", 0.04, 0.0895, 0.7778], ["O", 0.5117, 0.4971, 0.6653], ["O", 0.6633, 0.3017, 0.6666], ["O", 0.4969, 0.6502, 0.8427], ["Lu", 0.8249, 0.4699, 0.9339], ["O", 0.5346, 0.4047, 0.844], ["Lu", 0.5308, 0.1003, 0.8772], ["Lu", 0.4332, 0.7818, 0.8693], ["Lu", 0.5213, 0.8435, 0.938], ["O", 0.6216, 0.9285, 0.8404], ["O", 0.1536, 0.3678, 0.8356], ["O", 0.8079, 0.8242, 0.8921], ["Ti", 0.8876, 0.6477, 0.8056], ["Lu", 0.3121, 0.5013, 0.9327], ["Lu", 0.6614, 0.1276, 0.6945], ["O", 0.1643, 0.8425, 0.6719], ["O", 0.8456, 0.1746, 0.9592], ["O", 0.8095, 0.6408, 0.8421]]}, "structure_after_r2scan": {"lattice_angstrom": [[9.567, 5.524, 0.0], [-9.567, 5.524, 0.0], [0.0, 0.0, 44.868]], "sites_fractional": [["Ga", 0.001, 0.5033, 0.6249], ["Ga", 0.1668, 0.8324, 0.6282], ["Ga", 0.0012, 0.9995, 0.6265], ["Ga", 0.1729, 0.3375, 0.6274], ["Ga", 0.3349, 0.6652, 0.6238], ["Ga", 0.3408, 0.1709, 0.6281], ["Ga", 0.5029, 0.4997, 0.6248], ["Ga", 0.6662, 0.8342, 0.616], ["Ga", 0.5037, 0.0015, 0.6244], ["Ga", 0.6711, 0.33, 0.6256], ["Ga", 0.8338, 0.6687, 0.6253], ["Ga", 0.838, 0.1715, 0.6262], ["N", 0.1696, 0.6697, 0.6111], ["N", 0.3337, 0.0007, 0.6127], ["N", 0.1703, 0.1684, 0.613], ["N", 0.3364, 0.4996, 0.6107], ["N", 0.4994, 0.8333, 0.6092], ["N", 0.5046, 0.3336, 0.6112], ["N", 0.6677, 0.6674, 0.6099], ["N", 0.8358, 0.0022, 0.6111], ["N", 0.6706, 0.1653, 0.6102], ["N", 0.8327, 0.5014, 0.611], ["N", 0.0034, 0.8349, 0.6117], ["N", 0.0062, 0.3371, 0.6116], ["Ga", 0.1665, 0.6676, 0.5678], ["Ga", 0.3323, 0.0002, 0.5686], ["Ga", 0.1681, 0.1678, 0.5688], ["Ga", 0.333, 0.4991, 0.5676], ["Ga", 0.4979, 0.8334, 0.5659], ["Ga", 0.5003, 0.3323, 0.568], ["Ga", 0.6668, 0.6644, 0.5663], ["Ga", 0.8363, 0.0031, 0.5668], ["Ga", 0.6674, 0.1669, 0.5674], ["Ga", 0.8329, 0.4997, 0.5677], ["Ga", 0.0013, 0.8338, 0.5681], ["Ga", 0.0017, 0.3344, 0.5681], ["N", 0.0, 0.5, 0.5532], ["N", 0.1667, 0.8333, 0.5532], ["N", 0.0, 0.0, 0.5532], ["N", 0.1667, 0.3333, 0.5532], ["N", 0.3333, 0.6667, 0.5532], ["N", 0.3333, 0.1667, 0.5532], ["N", 0.5, 0.5, 0.5532], ["N", 0.6667, 0.8333, 0.5532], ["N", 0.5, 0.0, 0.5532], ["N", 0.6667, 0.3333, 0.5532], ["N", 0.8333, 0.6667, 0.5532], ["N", 0.8333, 0.1667, 0.5532], ["Ga", 0.0, 0.5, 0.5096], ["Ga", 0.1667, 0.8333, 0.5096], ["Ga", 0.0, 0.0, 0.5096], ["Ga", 0.1667, 0.3333, 0.5096], ["Ga", 0.3333, 0.6667, 0.5096], ["Ga", 0.3333, 0.1667, 0.5096], ["Ga", 0.5, 0.5, 0.5096], ["Ga", 0.6667, 0.8333, 0.5096], ["Ga", 0.5, 0.0, 0.5096], ["Ga", 0.6667, 0.3333, 0.5096], ["Ga", 0.8333, 0.6667, 0.5096], ["Ga", 0.8333, 0.1667, 0.5096], ["N", 0.1667, 0.6667, 0.4953], ["N", 0.3333, 1.0, 0.4953], ["N", 0.1667, 0.1667, 0.4953], ["N", 0.3333, 0.5, 0.4953], ["N", 0.5, 0.8333, 0.4953], ["N", 0.5, 0.3333, 0.4953], ["N", 0.6667, 0.6667, 0.4953], ["N", 0.8333, 1.0, 0.4953], ["N", 0.6667, 0.1667, 0.4953], ["N", 0.8333, 0.5, 0.4953], ["N", 0.0, 0.8333, 0.4953], ["N", 1.0, 0.3333, 0.4953], ["Ga", 0.1667, 0.6667, 0.4517], ["Ga", 0.3333, 1.0, 0.4517], ["Ga", 0.1667, 0.1667, 0.4517], ["Ga", 0.3333, 0.5, 0.4517], ["Ga", 0.5, 0.8333, 0.4517], ["Ga", 0.5, 0.3333, 0.4517], ["Ga", 0.6667, 0.6667, 0.4517], ["Ga", 0.8333, 1.0, 0.4517], ["Ga", 0.6667, 0.1667, 0.4517], ["Ga", 0.8333, 0.5, 0.4517], ["Ga", 0.0, 0.8333, 0.4517], ["Ga", 1.0, 0.3333, 0.4517], ["N", 0.0, 0.5, 0.4374], ["N", 0.1667, 0.8333, 0.4374], ["N", 0.0, 0.0, 0.4374], ["N", 0.1667, 0.3333, 0.4374], ["N", 0.3333, 0.6667, 0.4374], ["N", 0.3333, 0.1667, 0.4374], ["N", 0.5, 0.5, 0.4374], ["N", 0.6667, 0.8333, 0.4374], ["N", 0.5, 0.0, 0.4374], ["N", 0.6667, 0.3333, 0.4374], ["N", 0.8333, 0.6667, 0.4374], ["N", 0.8333, 0.1667, 0.4374], ["Ga", 0.0, 0.5, 0.3938], ["Ga", 0.1667, 0.8333, 0.3938], ["Ga", 0.0, 0.0, 0.3938], ["Ga", 0.1667, 0.3333, 0.3938], ["Ga", 0.3333, 0.6667, 0.3938], ["Ga", 0.3333, 0.1667, 0.3938], ["Ga", 0.5, 0.5, 0.3938], ["Ga", 0.6667, 0.8333, 0.3938], ["Ga", 0.5, 0.0, 0.3938], ["Ga", 0.6667, 0.3333, 0.3938], ["Ga", 0.8333, 0.6667, 0.3938], ["Ga", 0.8333, 0.1667, 0.3938], ["N", 0.1667, 0.6667, 0.3795], ["N", 0.3333, 1.0, 0.3795], ["N", 0.1667, 0.1667, 0.3795], ["N", 0.3333, 0.5, 0.3795], ["N", 0.5, 0.8333, 0.3795], ["N", 0.5, 0.3333, 0.3795], ["N", 0.6667, 0.6667, 0.3795], ["N", 0.8333, 1.0, 0.3795], ["N", 0.6667, 0.1667, 0.3795], ["N", 0.8333, 0.5, 0.3795], ["N", 0.0, 0.8333, 0.3795], ["N", 1.0, 0.3333, 0.3795], ["H", 0.3333, 1.0, 0.3568], ["H", 0.1667, 0.1667, 0.3568], ["H", 0.3333, 0.5, 0.3568], ["H", 0.5, 0.8333, 0.3568], ["H", 0.6667, 0.6667, 0.3568], ["H", 0.6667, 0.1667, 0.3568], ["H", 0.8333, 0.5, 0.3568], ["H", 0.0, 0.8333, 0.3568], ["H", 1.0, 0.3333, 0.3568], ["Ga", 0.0023, 0.5025, 0.9993], ["Ga", 0.1601, 0.8287, 0.9995], ["Ga", 0.9973, 0.9998, 0.0016], ["Ga", 0.1646, 0.3326, 0.0012], ["Ga", 0.3308, 0.668, 0.0002], ["Ga", 0.3302, 0.1658, 0.9999], ["Ga", 0.4965, 0.5005, 0.0001], ["Ga", 0.6703, 0.8327, 0.9994], ["Ga", 0.4964, 0.9993, 0.9996], ["Ga", 0.6638, 0.3307, 0.0009], ["Ga", 0.8264, 0.6584, 0.9995], ["Ga", 0.831, 0.1662, 0.0004], ["N", 0.1654, 0.6676, 0.0147], ["N", 0.3278, 0.9971, 0.0139], ["N", 0.1647, 0.1663, 0.0146], ["N", 0.3291, 0.5, 0.0144], ["N", 0.5005, 0.8332, 0.0137], ["N", 0.4972, 0.3326, 0.0144], ["N", 0.6642, 0.6639, 0.0144], ["N", 0.833, 0.0017, 0.015], ["N", 0.6644, 0.1641, 0.0141], ["N", 0.8332, 0.4965, 0.0144], ["N", 0.9944, 0.8306, 0.0136], ["N", 0.9984, 0.3342, 0.0141], ["Ga", 0.1666, 0.6669, 0.0578], ["Ga", 0.3326, 0.9994, 0.0574], ["Ga", 0.1668, 0.1667, 0.0581], ["Ga", 0.333, 0.5003, 0.0579], ["Ga", 0.5004, 0.8334, 0.0573], ["Ga", 0.4997, 0.3334, 0.0577], ["Ga", 0.6665, 0.6665, 0.0576], ["Ga", 0.8328, 0.0001, 0.058], ["Ga", 0.6663, 0.1661, 0.0577], ["Ga", 0.8337, 0.4998, 0.0576], ["Ga", 0.9992, 0.8326, 0.0575], ["Ga", 0.9997, 0.3339, 0.0576], ["N", 0.0, 0.5, 0.0722], ["N", 0.1667, 0.8333, 0.0722], ["N", 0.0, 0.0, 0.0722], ["N", 0.1667, 0.3333, 0.0722], ["N", 0.3333, 0.6667, 0.0722], ["N", 0.3333, 0.1667, 0.0722], ["N", 0.5, 0.5, 0.0722], ["N", 0.6667, 0.8333, 0.0722], ["N", 0.5, 0.0, 0.0722], ["N", 0.6667, 0.3333, 0.0722], ["N", 0.8333, 0.6667, 0.0722], ["N", 0.8333, 0.1667, 0.0722], ["Ga", 0.0, 0.5, 0.1158], ["Ga", 0.1667, 0.8333, 0.1158], ["Ga", 0.0, 0.0, 0.1158], ["Ga", 0.1667, 0.3333, 0.1158], ["Ga", 0.3333, 0.6667, 0.1158], ["Ga", 0.3333, 0.1667, 0.1158], ["Ga", 0.5, 0.5, 0.1158], ["Ga", 0.6667, 0.8333, 0.1158], ["Ga", 0.5, 0.0, 0.1158], ["Ga", 0.6667, 0.3333, 0.1158], ["Ga", 0.8333, 0.6667, 0.1158], ["Ga", 0.8333, 0.1667, 0.1158], ["N", 0.1667, 0.6667, 0.13], ["N", 0.3333, 1.0, 0.13], ["N", 0.1667, 0.1667, 0.13], ["N", 0.3333, 0.5, 0.13], ["N", 0.5, 0.8333, 0.13], ["N", 0.5, 0.3333, 0.13], ["N", 0.6667, 0.6667, 0.13], ["N", 0.8333, 1.0, 0.13], ["N", 0.6667, 0.1667, 0.13], ["N", 0.8333, 0.5, 0.13], ["N", 0.0, 0.8333, 0.13], ["N", 1.0, 0.3333, 0.13], ["Ga", 0.1667, 0.6667, 0.1737], ["Ga", 0.3333, 1.0, 0.1737], ["Ga", 0.1667, 0.1667, 0.1737], ["Ga", 0.3333, 0.5, 0.1737], ["Ga", 0.5, 0.8333, 0.1737], ["Ga", 0.5, 0.3333, 0.1737], ["Ga", 0.6667, 0.6667, 0.1737], ["Ga", 0.8333, 1.0, 0.1737], ["Ga", 0.6667, 0.1667, 0.1737], ["Ga", 0.8333, 0.5, 0.1737], ["Ga", 0.0, 0.8333, 0.1737], ["Ga", 1.0, 0.3333, 0.1737], ["N", 0.0, 0.5, 0.1879], ["N", 0.1667, 0.8333, 0.1879], ["N", 0.0, 0.0, 0.1879], ["N", 0.1667, 0.3333, 0.1879], ["N", 0.3333, 0.6667, 0.1879], ["N", 0.3333, 0.1667, 0.1879], ["N", 0.5, 0.5, 0.1879], ["N", 0.6667, 0.8333, 0.1879], ["N", 0.5, 0.0, 0.1879], ["N", 0.6667, 0.3333, 0.1879], ["N", 0.8333, 0.6667, 0.1879], ["N", 0.8333, 0.1667, 0.1879], ["Ga", 0.0, 0.5, 0.2315], ["Ga", 0.1667, 0.8333, 0.2315], ["Ga", 0.0, 0.0, 0.2315], ["Ga", 0.1667, 0.3333, 0.2315], ["Ga", 0.3333, 0.6667, 0.2315], ["Ga", 0.3333, 0.1667, 0.2315], ["Ga", 0.5, 0.5, 0.2315], ["Ga", 0.6667, 0.8333, 0.2315], ["Ga", 0.5, 0.0, 0.2315], ["Ga", 0.6667, 0.3333, 0.2315], ["Ga", 0.8333, 0.6667, 0.2315], ["Ga", 0.8333, 0.1667, 0.2315], ["N", 0.1667, 0.6667, 0.2458], ["N", 0.3333, 1.0, 0.2458], ["N", 0.1667, 0.1667, 0.2458], ["N", 0.3333, 0.5, 0.2458], ["N", 0.5, 0.8333, 0.2458], ["N", 0.5, 0.3333, 0.2458], ["N", 0.6667, 0.6667, 0.2458], ["N", 0.8333, 1.0, 0.2458], ["N", 0.6667, 0.1667, 0.2458], ["N", 0.8333, 0.5, 0.2458], ["N", 0.0, 0.8333, 0.2458], ["N", 1.0, 0.3333, 0.2458], ["H", 0.3333, 1.0, 0.2685], ["H", 0.1667, 0.1667, 0.2685], ["H", 0.3333, 0.5, 0.2685], ["H", 0.5, 0.8333, 0.2685], ["H", 0.6667, 0.6667, 0.2685], ["H", 0.6667, 0.1667, 0.2685], ["H", 0.8333, 0.5, 0.2685], ["H", 0.0, 0.8333, 0.2685], ["H", 1.0, 0.3333, 0.2685], ["O", 0.0081, 0.1732, 0.9002], ["O", 0.3847, 0.3421, 0.7942], ["Ti", 0.1438, 0.6637, 0.9279], ["O", 0.0247, 0.5414, 0.7255], ["Lu", 0.5541, 0.5603, 0.8807], ["O", 0.4685, 0.1107, 0.7939], ["Lu", 0.8809, 0.1275, 0.7507], ["Lu", 0.3551, 0.5357, 0.8102], ["Ti", 0.529, 0.3165, 0.8109], ["O", 0.8265, 0.6896, 0.6654], ["O", 0.1885, 0.3498, 0.6696], ["Lu", 0.8129, 0.8402, 0.6946], ["O", 0.8493, 0.1862, 0.6665], ["O", 0.6083, 0.6941, 0.7169], ["O", 0.1509, 0.3166, 0.9586], ["Lu", 0.8093, 0.4038, 0.749], ["Lu", 0.696, 0.8047, 0.8127], ["O", 0.6418, 0.2492, 0.8388], ["O", 0.4193, 0.41, 0.7275], ["Lu", 0.2373, 0.2914, 0.7568], ["O", 0.372, 0.3865, 0.9011], ["Lu", 0.0567, 0.1475, 0.8245], ["O", 0.5865, 0.2456, 0.7272], ["O", 0.1487, 0.5158, 0.9074], ["O", 0.8881, 0.1914, 0.8407], ["O", 0.1754, 0.0805, 0.8476], ["Lu", 0.9381, 0.8204, 0.9333], ["O", 0.988, 0.0036, 0.6673], ["O", 0.0787, 0.2415, 0.7231], ["O", 0.3006, 0.7077, 0.8062], ["Lu", 0.7633, 0.4483, 0.8621], ["O", 0.3069, 0.8076, 0.9099], ["O", 0.4863, 0.9627, 0.725], ["O", 0.9635, 0.4902, 0.8462], ["Lu", 0.0031, 0.8571, 0.8627], ["O", 0.6722, 0.4347, 0.7862], ["O", 0.0745, 0.8209, 0.8162], ["O", 0.965, 0.834, 0.7205], ["O", 0.424, 0.1602, 0.9023], ["Lu", 0.5654, 0.8299, 0.7438], ["O", 0.9932, 0.5112, 0.6653], ["O", 0.4733, 0.6744, 0.9042], ["O", 0.0187, 0.5226, 0.9581], ["O", 0.7508, 0.9775, 0.7178], ["O", 0.7053, 0.9625, 0.7804], ["Lu", 0.8065, 0.0004, 0.8759], ["Lu", 0.3087, 0.9846, 0.9345], ["O", 0.3519, 0.1931, 0.6694], ["Lu", 0.238, 0.1687, 0.8889], ["O", 0.1822, 0.448, 0.7758], ["Lu", 0.3962, 0.5495, 0.6951], ["Lu", 0.164, 0.1508, 0.6913], ["O", 0.824, 0.6389, 0.959], ["O", 0.33, 0.1627, 0.9589], ["O", 0.9948, 0.6623, 0.9083], ["Lu", 0.6137, 0.5557, 0.7522], ["Lu", 0.1868, 0.6408, 0.7588], ["O", 0.5372, 0.6648, 0.7795], ["Lu", 0.6866, 0.108, 0.8128], ["Lu", 0.9615, 0.6525, 0.6939], ["O", 0.8412, 0.7458, 0.7808], ["Lu", 0.0071, 0.3589, 0.6922], ["O", 0.1398, 0.8161, 0.9578], ["Lu", 0.0611, 0.9191, 0.7606], ["Lu", 0.0092, 0.4065, 0.8092], ["O", 0.6861, 0.8401, 0.9594], ["Lu", 0.4981, 0.3382, 0.9362], ["Lu", 0.0057, 0.3638, 0.8769], ["O", 0.9969, 0.0134, 0.9591], ["O", 0.4667, 0.4851, 0.9598], ["Ti", 0.9965, 0.1666, 0.9428], ["O", 0.9732, 0.5594, 0.784], ["O", 0.2269, 0.8653, 0.7631], ["O", 0.5093, 0.9781, 0.6644], ["O", 0.8397, 0.2585, 0.7824], ["O", 0.8949, 0.9425, 0.8376], ["O", 0.3258, 0.6703, 0.9587], ["Lu", 0.2981, 0.8973, 0.8123], ["O", 0.673, 0.4793, 0.903], ["O", 0.7498, 0.5266, 0.7208], ["Lu", 0.4108, 0.0791, 0.7478], ["O", 0.3444, 0.6807, 0.7259], ["O", 0.4792, 0.9893, 0.9589], ["O", 0.4138, 0.961, 0.8522], ["O", 0.8001, 0.3168, 0.8942], ["Lu", 0.5564, 0.3661, 0.6924], ["Lu", 0.3428, 0.8247, 0.6896], ["O", 0.3557, 0.6725, 0.6643], ["O", 0.6591, 0.3301, 0.96], ["O", 0.6138, 0.9707, 0.8971], ["O", 0.8395, 0.2614, 0.7233], ["O", 0.233, 0.1033, 0.7361], ["O", 0.1254, 0.9615, 0.9047], ["O", 0.0461, 0.1032, 0.7781], ["O", 0.5164, 0.5067, 0.6653], ["O", 0.6644, 0.2993, 0.6658], ["O", 0.5112, 0.6589, 0.8429], ["Lu", 0.8295, 0.468, 0.9337], ["O", 0.5499, 0.4181, 0.8438], ["Lu", 0.5717, 0.1288, 0.8803], ["Lu", 0.4514, 0.7987, 0.868], ["Lu", 0.5244, 0.8426, 0.9377], ["O", 0.6439, 0.9323, 0.8409], ["O", 0.1618, 0.3779, 0.8369], ["O", 0.8344, 0.8341, 0.8932], ["Ti", 0.9102, 0.6637, 0.8056], ["Lu", 0.3129, 0.5006, 0.9325], ["Lu", 0.6641, 0.1297, 0.6949], ["O", 0.1624, 0.8155, 0.6701], ["O", 0.8555, 0.1741, 0.9587], ["O", 0.8233, 0.6526, 0.8411]]}, "definitions": "The barrier for holes is the channel's valence edge less the insulator's, and that for electrons is the insulator's conduction edge less the channel's. By our own rule, the glass's valence edge passes over one filled level for every 20 anions, which in oxides usually puts it 0.2 to 0.7 eV under the highest, and with nitrogen can put it further. Its conduction edge passes over up to as many empty levels that are spread over fewer than ten atoms.", "run_times": ["r²SCAN and HSE06 on the channel's crystal (4 atoms): 11 s on 16 vCPUs (Intel Xeon).", "melt, quench and vibrations of the glass with PET-MAD, 6 runs (102 atoms): 1,221 to 1,552 s each on 4 vCPUs (AMD EPYC, Intel Xeon).", "r²SCAN relaxation of the glass in the DFT code, 6 runs (102 atoms): 172 to 1,055 s each on 16 vCPUs (AMD EPYC, Intel Xeon).", "levels of the glass in the DFT code, once with HSE06 and twice with dielectric-dependent PBE0, 6 runs (102 atoms): 502 to 1,461 s each on 16 vCPUs (AMD EPYC, Intel Xeon).", "melt and quench of the insulator on the channel with PET-MAD, 10 runs (279 atoms): 645 to 2,019 s each on 16 vCPUs (AMD EPYC, Intel Xeon).", "r²SCAN relaxation of the stack in the DFT code, 10 runs (369 atoms): 510 to 1,086 s each on 16 vCPUs (AMD EPYC, Intel Xeon)."]}